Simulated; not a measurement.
{"formula": "ScVTe2O8", "space_group": "P2_1/c", "property": "spin–orbit splittings at the band edges", "method": {"name": "r²SCAN with spin–orbit coupling", "program": "dft", "known_error": "In our tests on 11 semiconductors with no atom heavier than tellurium, r²SCAN's split-off energies were typically 5% under the measured ones (in Carrier and Wei, arXiv:cond-mat/0403409), while its gaps are usually too narrow, and its spin splittings have had only one test against measurement (Sakano et al., arXiv:1205.3005)."}, "notes": ["The bands, and so the gap, were made self-consistent with spin–orbit coupling, with no atom moved.", "The crystal has an inversion, which with time reversal keeps every level twofold, so no band's spins are split.", "Coordinates of k are in the reciprocal axes of the conventional cell.", "The remaining notes are on the crystal's structure and ground state.", "In our tests on thirteen oxides of pentavalent V, the gap in r²SCAN was from 13% narrower than the measured one to 30% wider, and more often wider."], "structure": {"cell": {"a": 7.786, "b": 5.072, "c": 17.851, "beta": 112.03}, "sites": [["Sc", "4e", 0.0205, 0.2278, 0.1745], ["V", "4e", 0.2891, 0.2091, 0.4273], ["Te", "4e", 0.2059, 0.6551, 0.0663], ["Te", "4e", 0.3505, 0.7389, 0.2798], ["O", "4e", 0.0309, 0.0986, 0.5708], ["O", "4e", 0.1043, 0.0877, 0.904], ["O", "4e", 0.1152, 0.5641, 0.2521], ["O", "4e", 0.2426, 0.5656, 0.8614], ["O", "4e", 0.2621, 0.0359, 0.2156], ["O", "4e", 0.3424, 0.0926, 0.5295], ["O", "4e", 0.3633, 0.5705, 0.1763], ["O", "4e", 0.46, 0.1262, 0.919]], "relaxed_in": "r²SCAN+rVV10", "starting_structure": "a calculated one from the Materials Project"}, "values": {"r²SCAN_gap_without_the_coupling_eV": 3.02, "r²SCAN_gap_with_the_coupling_eV": 3.01, "valence_top_at": "near k = (0.5, 0, −0.33)", "conduction_bottom_at": "zone-boundary point k = (0.5, 0, 0)", "valence_spin_splitting_meV": 0, "valence_spin_splitting_coefficient_α_eV_Å": 0, "conduction_spin_splitting_meV": 0, "conduction_spin_splitting_coefficient_α_eV_Å": 0}, "ground_state": {"method": "r²SCAN+rVV10", "program": "dft", "energy_above_hull_meV_per_atom": 0, "magnetic_order": "none"}, "notes_on_the_results": {"notes": ["Without the coupling, neither edge is a threefold level that lies clear of the other bands, so no split-off energy is given."]}, "run_times": {"this_property": ["r²SCAN single point, 2 runs (48 atoms): 14 s (18 k-points) and 27 s (70 k-points) on 16 vCPUs (AMD EPYC).", "r²SCAN single point with band energies, 3 runs (48 atoms, 18 k-points): from 30 s (bands at 42 k-points) to 32 s (bands at 33 k-points) on 16 vCPUs (AMD EPYC), summing to 92 s.", "r²SCAN+SOC single point with band energies (48 atoms, 18 k-points, with a search for the band edges over many further k-points): 64 s on 16 vCPUs (AMD EPYC).", "Together these used 53 vCPU-minutes."]}}